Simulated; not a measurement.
{"formula": "TbSF", "space_group": "P4/nmm", "property": "effective masses", "method": {"name": "r²SCAN without spin–orbit coupling or phonons, as the bare bands' conductivity masses, averaged over each edge's carriers at 300 K", "program": "Our DFT code and BoltzTraP2 26.3.1", "known_error": "We have no test with 4f electrons in the core, and in our tests against HSE06 with spin–orbit coupling, r²SCAN's mean masses were 8% off for the electrons of 12 semiconductors and 13% off for the holes of nine, which were mostly too light."}, "notes": ["A carrier's mass is the harmonic mean over directions.", "The distance to the next band is the least at one k-point, among the states within 0.1 eV of the edge.", "Real 4f levels, which are left out, can lie within the gap, and then take the place of a band edge.", "Spin–orbit coupling splits a degenerate valence top, and can make the holes' density-of-states mass lighter.", "The remaining notes are on the crystal's structure and ground state.", "Tb is calculated as trivalent, with its 4f electrons held in the core, so their moment and levels are left out. Its PAW file is pslibrary's, regenerated with an added f projector that was set by agreement with VASP.", "The gap in r²SCAN is typically 20 to 30% too narrow, by our tests."], "caution": "The crystal's structure or ground state is in some doubt; see the notes after the results.", "structure": {"origin_choice": 2, "cell": {"a": 3.791, "c": 6.813}, "sites": [["Tb", "2c", 0.25, 0.25, 0.2265], ["S", "2c", 0.25, 0.25, 0.6459], ["F", "2a", 0.75, 0.25, 0]], "relaxed_in": "r²SCAN", "starting_structure": "a measured one from the Crystallography Open Database"}, "values": {"electron_mass_mₑ": 0.39, "electron_masses_by_direction_mₑ": {"in the ab plane": 0.3, "along c": 0.92}, "electron_density_of_states_mass_mₑ": 0.43, "effective_density_of_conduction_states_at_300_K_per_cm3": 7.2e+18, "conduction_bottom_at": "Γ", "distance_to_the_next_conduction_band_eV": 1.59, "hole_mass_mₑ": 0.65, "hole_masses_by_direction_mₑ": {"in the ab plane": 0.45, "along c": 7.6}, "hole_density_of_states_mass_mₑ": 1.8, "effective_density_of_valence_states_at_300_K_per_cm3": 6.1e+19, "valence_top_at": "Γ", "distance_to_the_next_valence_band_eV": 0.0}, "ground_state": {"method": "r²SCAN", "program": "our DFT code", "energy_above_hull_meV_per_atom": 0, "magnetic_order_without_4f_moments": "none"}, "notes_on_the_results": {"notes": ["Two bands meet at the valence top.", "The remaining notes are on the crystal's structure and ground state.", "Learned potentials relaxed some other structures of this formula and put them higher, and DFT didn't calculate them, so one may still be lower."]}, "run_times": {"this_property": ["Our DFT code, r²SCAN single point with band energies, 7 runs (6 atoms, 100 k-points): from 5 s (bands at 1 k-point) to 12 s (bands at 246 k-points) on 4 vCPUs (AMD EPYC), summing to 60 s.", "BoltzTraP2, band interpolation and Boltzmann transport (6 atoms, 4 bands, 598 irreducible k-points): 26 s on 4 vCPUs (AMD EPYC).", "Together these used 5.7 vCPU-minutes."]}}